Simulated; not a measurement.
{"formula": "HfAuZn2", "space_group": "Cmcm", "property": "Bader charges", "method": {"name": "r²SCAN, with Bader's analysis of the density", "program": "our DFT code", "known_error": "In our tests on over 100 crystals, our DFT code's and VASP's mean charges of an element differed by 0.01 e in the median, and by about 0.3 e at most, in perchlorates, where our DFT code's match a calculation with all the electrons."}, "notes": ["A Bader charge is not an oxidation state: in a salt it's usually smaller, and in an alloy it also counts how the atoms share the space.", "Our own script averages the atoms' charges, and gives any maximum of the density on a bond between two like atoms of a non-metal or metalloid to those atoms.", "Electrons between the atoms, as in an electride, count as an atom's unless the density has a maximum there.", "The values leave out spin–orbit coupling."], "values": {"mean_charges_e": {"Hf": 1.66, "Au": -1.49, "Zn": -0.09}, "mean_basin_volumes_Å3": {"Hf": 15.2, "Au": 23.0, "Zn": 14.2}}, "structure": {"cell": {"a": 4.255, "b": 9.806, "c": 6.395}, "sites": [["Hf", "4c", 0, 0.0825, 0.25], ["Au", "4c", 0, 0.7927, 0.25], ["Zn", "8f", 0, 0.3805, 0.0528]], "relaxed_in": "r²SCAN", "starting_structure": "a calculated one from the Alexandria database"}, "ground_state": {"method": "r²SCAN", "program": "our DFT code", "energy_above_hull_meV_per_atom": 21, "magnetic_order": "none"}, "run_times": {"this_property": ["Our DFT code, r²SCAN single point with Bader charges (8 atoms, 648 k-points): 42 s on 4 vCPUs (AMD EPYC)."]}}